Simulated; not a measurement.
{"formula": "In7AlSb8", "space_group": "F-43m", "property": "core-level shift in X-ray photoemission", "of": {"line": "Al 2p", "reference": "aluminium, in space group 225"}, "method": {"name": "r²SCAN without spin–orbit coupling, with a core electron taken out of one atom in a supercell of 64 atoms, and the valence electrons relaxed (ΔSCF). Our own script subtracts the reference crystal's result", "program": "VASP 6.6.1, with our DFT code and pydefect 0.10.1 for a charged supercell's images", "known_error": "In our tests on 31 lines of mostly covalent crystals with a gap and no oxygen or halogen, it missed the measured shifts by 0.3 eV on average, usually too high, and by about 0.9 in diamond, AlN and ZnS, while in ionic oxides most shifts were about 1 eV too high."}, "notes": ["The hole leaves the supercell charged. The screening part includes a correction of +0.11 eV for its periodic images, with the electrons' permittivity of 14.4 that our DFT code gives in r²SCAN.", "Counted from the valence band's top, as the known error's measurements of such crystals are too, a shift tells as much of that top as of the atom's charge. Counted from the Fermi level, as most spectra are, the line would lie higher by up to that top's real distance from the conduction band. The top is r²SCAN's, whose error differs between kinds of state, so a small shift between two crystals with unlike tops may be the functional's.", "If the valence band's top is mainly of the p states of Sb, spin–orbit coupling would raise it, and the shift with it, by tenths of an eV.", "A positive shift is a higher binding energy than the reference's. The initial-state part is from the level's depth in the ground state, and the screening part is positive where the hole is screened less well than in the reference. Satellites, vibrations and surfaces are left out.", "The level's depth is from the crystal's own cell, and the screening part from two runs of the supercell with the same settings, with the hole and without. There the hole's atom is a species of its own, and the others may have softer PAW files.", "The reference was calculated at its measured structure.", "The remaining notes are on the crystal's structure and ground state.", "The ground state's two gaps alone don't show whether spin–orbit coupling has inverted the bands.", "With spin–orbit coupling a gap in r²SCAN+rVV10 is usually too narrow, unless the bands are inverted, so it needn't be nearer the real one than the gap without."], "caution": "The crystal's structure or ground state is in some doubt; see the notes after the results.", "values": {"binding_energy_from_the_valence_band_top_eV": 73.22, "binding_energy_shift_eV": 0.52, "initial_state_part_eV": 0.22, "screening_part_eV": 0.3, "counted_from": "the valence band's top", "reference_counted_from": "the Fermi level"}, "structure": {"cell": {"a": 12.947}, "sites": [["In", "4a", 0, 0, 0], ["In", "24g", 0.0008, 0.25, 0.25], ["Al", "4b", 0.5, 0.5, 0.5], ["Sb", "16e", 0.3792, 0.3792, 0.3792], ["Sb", "16e", 0.875, 0.875, 0.875]], "relaxed_in": "r²SCAN+rVV10", "starting_structure": "an ordered model of a disordered alloy, made by putting other elements into a structure from the Materials Project or the Crystallography Open Database and relaxing it with the learned potential PET-OMat"}, "ground_state": {"method": "r²SCAN+rVV10", "program": "our DFT code", "energy_above_hull_meV_per_atom": 5, "magnetic_order": "none"}, "notes_on_the_results": {"notes": ["The remaining notes are on the crystal's structure and ground state.", "In r²SCAN+rVV10, a gap as narrow as this crystal's is often half the real one, or less."]}, "run_times": {"this_property": ["Our DFT code, r²SCAN DFPT permittivity and Born charges with their ground state (16 atoms, 4×4×4 k-mesh, 7×7×7 k-mesh for the density and further k-points of its own for the field's response): 1.7 min on 16 vCPUs (AMD EPYC).", "pydefect, image-charge correction: 2 s on 4 vCPUs (Intel Xeon).", "Its runs, timed or not, include those on its reference."]}}